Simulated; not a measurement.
{"formula": "KYbW2O8", "space_group": "C2/c", "property": "a calculation that gave no result", "of": "the electronic and static permittivities, Born charges and optical vibrations at Γ", "method": {"name": "the dielectric response, starting from the crystal as relaxed in HSE06+D3", "program": "our DFT code", "in_general": "Perturbation theory gives the electronic permittivity and, except in most magnets, the Born charges. Where it can't take the ground state's functional, another stands in. Harmonic vibrations give the ions' part. Against measurements, r²SCAN's electronic permittivity was typically 5% off (HSE06's 2%), at worst 31% high or 66% low, and the top frequency 3%. Across 120 crystals, r²SCAN's static permittivity was typically 4% off below 20, and 21% above. Our DFT code gives the electrons' response and force constants. A repeat uses VASP. Our own scripts take slopes where runs give only forces or Berry phases, impose symmetry and sum rules, find the modes, and apply Gonze and Lee's formulas."}, "notes": ["Its times may leave out other runs that it had begun."], "structure": {"cell": {"a": 10.534, "b": 10.209, "c": 7.422, "beta": 130.7}, "sites": [["K", "4e", 0, 0.2018, 0.25], ["Yb", "4e", 0, 0.7726, 0.25], ["W", "8f", 0.198, 0.4998, 0.735], ["O", "8f", 0.0227, 0.3908, 0.969], ["O", "8f", 0.1241, 0.0826, 0.6867], ["O", "8f", 0.1923, 0.4245, 0.4456], ["O", "8f", 0.2227, 0.1589, 0.1243]], "relaxed_in": "HSE06+D3", "starting_structure": "a calculated one from the Materials Project"}, "notes_on_the_results": {"notes": ["The electrons, or their response, did not reach self-consistency."]}, "run_times": {"this_calculation": ["Our DFT code, HSE06+D3 DFPT Γ-point phonons with their ground state, stopped by an error, 2 runs (24 atoms, 16 k-points, spin-polarised): 9.6 to 18 min each on 32 vCPUs."]}}